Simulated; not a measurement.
{"material": "Ta on SiGe(001)", "family": "semiconductors under one contact", "design": {"semiconductor": "SiGe", "face": "(001)", "contact": "Ta"}, "name": "Ta on SiGe(001)", "semiconductor": "SiGe", "semiconductor_face": "(001)", "contact": "Ta", "contact_structure": "bcc", "contact_space_group": "Im-3m", "spin": "none, so any magnetic order is left out", "terminating_element": null, "segregated_element": null, "method": "Periodic cells of alternating semiconductor and contact, each with two interfaces and its own orientation of the contact, which takes the strain. The learned potential PET-MAD chose each cell's endings and arrangement. Our DFT code then relaxed all but the semiconductor's middle in r²SCAN (PAW, 480 eV). A barrier joins r²SCAN's Fermi level to the bulk's HSE06 band edges through the electrostatic potential in that middle, with spin–orbit coupling in the valence edge. It and the interface energy are means of the cell's two interfaces. The interface energy is against the bulk semiconductor and the strained contact, whose strain energy is the learned potential's, at the chemical potentials given, and against the pure element for any added atoms. A relaxation has settled once its forces are under 0.12 eV/Å and the next step promises under 0.03 eV, or once they are under 0.35 eV/Å and two steps have gained under 0.03 eV.", "check_against_measurements": {"summary": "The calculated electron barriers were compared with 84 published values, for cleanly laid metals and a few silicides on 16 semiconductors, and their difference between two semiconductors under one contact was 0.42 eV off (root mean square), or 0.38 eV without two partly finished cases. Diamond, SiC, GaN and ZnO were then set aside, as their barriers had been 0.6 to 1.2 eV off in separate checks of changing the contact, and on the other eleven it was 0.30 eV off, against 0.58 eV for predicting none, with barriers that were 0.16 eV too low on average, and nearly 0.4 eV on ZnS, ZnTe and CdTe. The difference between two contacts on one III–V crystal was worse than predicting none, and so was that between two nitrides or other such compounds on Si or Ge. On Ge, counting a later comparison, six of the seven contacts that were calculated under 0.35 eV measure 0.49 to 0.60. The ordered alloys, InAs, GaSb, AlSb, AlP, BP, BAs, BeTe, CdSe, the polar faces of CdS, compound contacts on any of these but Si and Ge, hole barriers, interface energies and the effect of changing the face are unchecked.", "properties": {"electron barrier": {"bar": "missed, with an error in a change of 0.42 eV, against a bar of 0.40 and 1.50 for predicting no change, once two partly finished cases are counted", "least_change_taken_as_resolved": "0.45 eV"}}, "failed": {"a barrier's change between two contacts on one III–V crystal": "an error in a change of 0.22 eV, against a bar of 0.40 and 0.17 for predicting no change", "a barrier's change between two nitrides or other such compounds on Si or Ge": "an error in a change of 0.36 eV, against a bar of 0.40 and 0.26 for predicting no change"}}, "notes": ["every interface is clean and at 0 K; the search lets the outer 3 to 4 Å of each crystal mix, which for a reactive metal can take up most or all of the contact, as that may be only 11 Å thick", "the search is short and can miss the lowest arrangement, and the barriers have no image lowering or band bending", "VASP supplied the band edges' small steps from the k-mesh to the true extrema, and the spin–orbit shift", "SiGe is an ordered crystal, which stands for the alloy with equal parts", "the k-mesh is shifted to leave out the zone's centre, so states at a band's very edge aren't sampled; a negative barrier means that the Fermi level lies in the band, and its size is rough"], "caution": "Some of these results are doubtful; see the notes after them.", "electron_barrier_eV": 0.56, "hole_barrier_eV": 0.48, "hse06_band_gap_eV": 1.03, "interface_energy_J_per_m2": 0.36, "values_are": "means over the cells", "cells_without_a_result": 0, "barrier_standard_error_eV": 0.07, "barrier_standard_error_is": "from the 0.14 eV by which such a contact's cells usually scatter", "chemical_potentials_against_the_elements_eV": {"Si": 0.01, "Ge": 0.01, "Ta": 0.0}, "cells": [{"contact_face": "(110)", "contact_strains_percent": [2.7, -3.1], "area_angstrom2": 46.1, "formula": "Ge30Si27Ta36", "electron_barrier_eV": 0.54, "hole_barrier_eV": 0.49, "interface_energy_J_per_m2": 0.22, "rough_electron_barriers_at_the_semiconductors_upper_and_lower_faces_from_the_field_in_its_middle_eV": [0.62, 0.47], "k_mesh": [6, 4, 1], "largest_force_eV_per_angstrom": 0.101, "relaxation_settled": true, "thickest_mixed_layer_angstrom": 2.6, "contact_atoms": 36, "contact_atoms_over_3.6_angstrom_from_the_semiconductors": 16, "structure_from_the_learned_potential": {"lattice_angstrom": [[3.921, 3.921, 0.0], [-7.841, 3.921, 0.0], [-5.448, 0.006, 39.442]], "species": ["Ta", "Ta", "Ta", "Ta", "Ta", "Ta", "Ge", "Ta", "Ta", "Ta", "Ta", "Ta", "Si", "Si", "Ge", "Ta", "Si", "Ge", "Ge", "Ge", "Ge", "Si", "Si", "Si", "Ge", "Ge", "Ge", "Si", "Si", "Si", "Ge", "Ge", "Ge", "Si", "Si", "Si", "Ge", "Ge", "Ge", "Si", "Si", "Si", "Ge", "Ge", "Ge", "Si", "Si", "Si", "Ge", "Ge", "Ge", "Si", "Si", "Si", "Ge", "Ge", "Ge", "Si", "Si", "Si", "Ge", "Ge", "Ge", "Si", "Ge", "Ta", "Ge", "Si", "Si", "Ta", "Ta", "Ta", "Ta", "Ta", "Ge", "Ta", "Ta", "Ta", "Ta", "Ta", "Ta", "Ta", "Ta", "Ta", "Ta", "Ta", "Ta", "Ta", "Ta", "Ta", "Ta", "Ta", "Ta"], "cartesian_positions_angstrom": [[-0.974, 4.901, -17.141], [-2.969, 3.031, -16.958], [-5.564, 4.474, -16.94], [1.671, 3.761, -16.904], [-3.591, 6.349, -16.9], [-0.304, 1.819, -16.882], [-1.301, 6.447, -15.133], [-0.722, 3.587, -14.6], [0.214, 0.178, -14.552], [-3.427, 4.623, -14.555], [-2.592, 1.558, -14.471], [1.937, 2.393, -14.424], [-0.422, 1.838, -12.678], [-3.942, 6.275, -12.606], [-5.651, 4.456, -12.567], [-1.3, 5.809, -12.642], [-2.499, 3.369, -12.46], [0.871, 3.992, -12.238], [-3.76, 1.935, -10.49], [0.001, 1.293, -10.33], [-3.94, 6.595, -10.246], [-1.906, 5.945, -9.097], [1.937, 1.965, -9.043], [-1.919, 1.884, -9.006], [-1.963, 3.937, -7.714], [-5.811, 3.934, -7.626], [1.886, 3.885, -7.582], [-3.884, 3.925, -6.242], [0.004, -0.006, -6.267], [-0.057, 3.924, -6.229], [-3.921, 5.881, -4.852], [0.0, 1.96, -4.852], [-3.921, 1.96, -4.852], [-1.96, 1.96, -3.465], [-1.96, 5.881, -3.465], [1.96, 1.96, -3.465], [-1.96, 3.921, -2.079], [-5.881, 3.921, -2.079], [1.96, 3.921, -2.079], [0.0, 0.0, -0.693], [0.0, 3.921, -0.693], [-3.921, 3.921, -0.693], [0.0, 1.96, 0.693], [-3.921, 1.96, 0.693], [-3.921, 5.881, 0.693], [-1.96, 5.881, 2.079], [1.96, 1.96, 2.079], [-1.96, 1.96, 2.079], [-5.881, 3.921, 3.465], [1.96, 3.921, 3.465], [-1.96, 3.921, 3.465], [0.0, 3.921, 4.852], [-3.921, 3.921, 4.852], [0.0, 0.0, 4.852], [-3.909, 1.959, 6.253], [-3.925, 5.832, 6.245], [-0.006, 2.005, 6.24], [-1.958, 5.852, 7.628], [-1.952, 2.011, 7.65], [-5.905, 5.836, 7.687], [2.644, 3.919, 8.813], [-6.58, 3.852, 8.903], [-2.119, 3.952, 9.106], [-0.428, 3.726, 10.813], [-3.659, 5.242, 10.833], [1.56, 1.965, 10.981], [-3.351, 2.091, 11.013], [-1.163, 0.584, 11.117], [-6.084, 3.34, 11.302], [-1.802, 5.345, 12.928], [-1.174, 2.326, 13.002], [-4.013, 3.661, 13.021], [-4.273, 6.944, 13.053], [0.876, 4.211, 13.104], [-6.419, 5.239, 13.564], [-3.482, 2.021, 15.372], [-4.133, 5.309, 15.378], [-1.538, 3.999, 15.391], [-6.084, 3.271, 15.392], [-0.825, 0.795, 15.431], [1.109, 2.84, 15.608], [-1.174, 2.432, 17.794], [-6.422, 5.006, 17.78], [-3.83, 3.693, 17.74], [0.776, 4.413, 17.837], [-4.453, 6.972, 17.753], [-1.857, 5.638, 17.78], [-0.875, 0.784, 20.164], [-6.102, 3.34, 20.085], [-3.469, 2.12, 20.144], [1.091, 2.746, 20.134], [-4.149, 5.323, 20.129], [-1.496, 4.064, 20.184]]}, "structure_relaxed_in_r2scan": {"lattice_angstrom": [[3.921, 3.921, 0.0], [-7.841, 3.921, 0.0], [-5.423, -0.03, 39.302]], "species": ["Ta", "Ta", "Ta", "Ta", "Ta", "Ta", "Ge", "Ta", "Ta", "Ta", "Ta", "Ta", "Si", "Si", "Ge", "Ta", "Si", "Ge", "Ge", "Ge", "Ge", "Si", "Si", "Si", "Ge", "Ge", "Ge", "Si", "Si", "Si", "Ge", "Ge", "Ge", "Si", "Si", "Si", "Ge", "Ge", "Ge", "Si", "Si", "Si", "Ge", "Ge", "Ge", "Si", "Si", "Si", "Ge", "Ge", "Ge", "Si", "Si", "Si", "Ge", "Ge", "Ge", "Si", "Si", "Si", "Ge", "Ge", "Ge", "Si", "Ge", "Ta", "Ge", "Si", "Si", "Ta", "Ta", "Ta", "Ta", "Ta", "Ge", "Ta", "Ta", "Ta", "Ta", "Ta", "Ta", "Ta", "Ta", "Ta", "Ta", "Ta", "Ta", "Ta", "Ta", "Ta", "Ta", "Ta", "Ta"], "cartesian_positions_angstrom": [[-1.002, 4.96, -17.03], [-3.008, 3.086, -16.848], [-5.586, 4.508, -16.862], [1.668, 3.802, -16.843], [-3.604, 6.388, -16.818], [-0.337, 1.883, -16.829], [-1.337, 6.503, -14.967], [-0.773, 3.614, -14.527], [0.131, 0.228, -14.517], [-3.435, 4.699, -14.483], [-2.645, 1.585, -14.414], [1.862, 2.429, -14.373], [-0.556, 1.791, -12.6], [-4.081, 6.353, -12.568], [-5.718, 4.43, -12.548], [-1.498, 5.744, -12.436], [-2.612, 3.352, -12.367], [0.732, 3.975, -12.239], [-3.7, 1.905, -10.475], [0.024, 1.303, -10.291], [-3.91, 6.6, -10.219], [-1.872, 5.925, -9.114], [1.972, 1.965, -9.025], [-1.891, 1.876, -8.952], [-1.95, 3.94, -7.701], [-5.795, 3.922, -7.636], [1.91, 3.871, -7.556], [-3.875, 3.924, -6.238], [0.028, -0.01, -6.261], [-0.043, 3.924, -6.221], [-3.921, 5.881, -4.852], [0.0, 1.96, -4.852], [-3.921, 1.96, -4.852], [-1.96, 1.96, -3.465], [-1.96, 5.881, -3.465], [1.96, 1.96, -3.465], [-1.96, 3.921, -2.079], [-5.881, 3.921, -2.079], [1.96, 3.921, -2.079], [0.0, 0.0, -0.693], [0.0, 3.921, -0.693], [-3.921, 3.921, -0.693], [0.0, 1.96, 0.693], [-3.921, 1.96, 0.693], [-3.921, 5.881, 0.693], [-1.96, 5.881, 2.079], [1.96, 1.96, 2.079], [-1.96, 1.96, 2.079], [-5.881, 3.921, 3.465], [1.96, 3.921, 3.465], [-1.96, 3.921, 3.465], [0.0, 3.921, 4.852], [-3.921, 3.921, 4.852], [0.0, 0.0, 4.852], [-3.903, 1.958, 6.247], [-3.93, 5.835, 6.248], [0.001, 2.004, 6.234], [-1.953, 5.826, 7.608], [-1.942, 2.016, 7.642], [-5.907, 5.848, 7.682], [2.653, 3.932, 8.82], [-6.576, 3.844, 8.858], [-2.116, 3.946, 9.126], [-0.394, 3.731, 10.793], [-3.701, 5.207, 10.846], [1.558, 1.998, 10.984], [-3.332, 2.111, 11.038], [-1.103, 0.617, 11.115], [-6.106, 3.334, 11.227], [-1.817, 5.321, 12.895], [-1.185, 2.346, 13.024], [-4.081, 3.67, 13.043], [-4.27, 6.982, 13.056], [0.876, 4.222, 13.112], [-6.413, 5.265, 13.548], [-3.5, 2.027, 15.38], [-4.153, 5.345, 15.378], [-1.574, 4.022, 15.409], [-6.09, 3.315, 15.435], [-0.824, 0.814, 15.425], [1.085, 2.862, 15.609], [-1.194, 2.442, 17.767], [-6.432, 5.037, 17.786], [-3.831, 3.728, 17.717], [0.749, 4.43, 17.822], [-4.45, 6.99, 17.751], [-1.845, 5.666, 17.774], [-0.882, 0.809, 20.12], [-6.084, 3.378, 20.051], [-3.487, 2.124, 20.096], [1.102, 2.764, 20.094], [-4.137, 5.355, 20.1], [-1.513, 4.068, 20.144]]}}, {"contact_face": "(211)", "contact_strains_percent": [-1.1, -3.1], "area_angstrom2": 76.9, "formula": "Ge46Si50Ta52", "electron_barrier_eV": 0.67, "hole_barrier_eV": 0.37, "interface_energy_J_per_m2": 0.42, "k_mesh": [6, 2, 1], "largest_force_eV_per_angstrom": 0.054, "relaxation_settled": true, "thickest_mixed_layer_angstrom": 2.6, "contact_atoms": 52, "contact_atoms_over_3.6_angstrom_from_the_semiconductors": 20, "structure_from_the_learned_potential": {"lattice_angstrom": [[3.921, 3.921, 0.0], [-11.762, 7.841, 0.0], [-2.389, 2.397, 37.127]], "species": ["Ta", "Ta", "Ta", "Ta", "Ta", "Ta", "Ta", "Ta", "Ta", "Ta", "Ta", "Ta", "Si", "Si", "Ta", "Ta", "Ta", "Ta", "Si", "Si", "Si", "Ge", "Ge", "Ge", "Ta", "Ge", "Ge", "Ge", "Si", "Si", "Si", "Si", "Si", "Ge", "Ge", "Ge", "Ge", "Ge", "Si", "Si", "Si", "Si", "Si", "Ge", "Ge", "Ge", "Ge", "Ge", "Si", "Si", "Si", "Si", "Si", "Ge", "Ge", "Ge", "Ge", "Ge", "Si", "Si", "Si", "Si", "Si", "Ge", "Ge", "Ge", "Ge", "Ge", "Si", "Si", "Si", "Si", "Si", "Ge", "Ge", "Ge", "Ge", "Ge", "Si", "Si", "Si", "Si", "Si", "Ge", "Ge", "Ge", "Ge", "Ge", "Si", "Si", "Si", "Si", "Si", "Ge", "Ge", "Ge", "Ge", "Ge", "Si", "Si", "Si", "Si", "Si", "Ge", "Ge", "Ta", "Ta", "Ge", "Ge", "Ge", "Si", "Si", "Ta", "Ta", "Ta", "Si", "Si", "Si", "Ta", "Ta", "Ta", "Ta", "Ta", "Ta", "Ta", "Ta", "Ta", "Ta", "Ta", "Ta", "Ta", "Ta", "Ta", "Ta", "Ta", "Ta", "Ta", "Ta", "Ta", "Ta", "Ta", "Ta", "Ta", "Ta", "Ta", "Ta", "Ta", "Ta"], "cartesian_positions_angstrom": [[-6.079, 6.814, -15.324], [-0.862, 5.464, -15.264], [-4.123, 8.745, -15.156], [-11.33, 8.112, -15.052], [-2.867, 3.509, -15.114], [-9.334, 10.041, -15.004], [-9.027, 7.11, -13.788], [1.401, 4.501, -13.776], [-3.992, 5.789, -13.829], [-1.914, 7.655, -13.819], [-7.001, 8.991, -13.694], [-0.572, 2.552, -13.623], [-6.732, 6.064, -13.004], [-1.751, 4.807, -12.983], [-8.063, 11.321, -12.392], [-4.64, 8.073, -12.317], [-3.684, 2.717, -12.304], [-9.938, 9.307, -12.07], [-5.931, 10.287, -11.469], [-2.487, 6.664, -11.469], [0.649, 3.789, -11.391], [-7.584, 7.856, -11.274], [-1.319, 1.556, -11.232], [-4.565, 5.026, -11.277], [-1.823, 4.134, -10.467], [-7.697, 5.565, -10.151], [-8.084, 10.084, -10.039], [0.178, 5.839, -9.716], [1.326, 1.914, -9.164], [-2.869, 6.0, -9.018], [-5.371, 5.839, -8.998], [-5.905, 9.843, -8.916], [-1.149, 2.026, -8.834], [1.968, 3.883, -7.737], [-1.954, 7.801, -7.66], [-9.852, 7.928, -7.622], [-5.878, 7.818, -7.627], [-1.945, 3.999, -7.599], [-0.033, -0.032, -6.242], [-3.911, 7.873, -6.245], [-7.865, 7.844, -6.267], [0.044, 3.977, -6.265], [-3.93, 3.869, -6.257], [0.0, 1.96, -4.852], [-7.841, 5.881, -4.852], [-7.841, 9.802, -4.852], [0.0, 5.881, -4.852], [-3.921, 5.881, -4.852], [-5.881, 9.802, -3.465], [-1.96, 5.881, -3.465], [-5.881, 5.881, -3.465], [1.96, 1.96, -3.465], [-1.96, 1.96, -3.465], [-9.802, 7.841, -2.079], [-5.881, 3.921, -2.079], [-5.881, 7.841, -2.079], [1.96, 3.921, -2.079], [-1.96, 3.921, -2.079], [-3.921, 7.841, -0.693], [0.0, 3.921, -0.693], [-3.921, 3.921, -0.693], [-7.841, 7.841, -0.693], [0.0, 0.0, -0.693], [-7.841, 5.881, 0.693], [0.0, 5.881, 0.693], [-3.921, 5.881, 0.693], [-7.841, 9.802, 0.693], [0.0, 1.96, 0.693], [-1.96, 5.881, 2.079], [1.96, 1.96, 2.079], [-1.96, 1.96, 2.079], [-5.881, 5.881, 2.079], [-5.881, 9.802, 2.079], [-5.881, 3.921, 3.465], [1.96, 3.921, 3.465], [-1.96, 3.921, 3.465], [-5.881, 7.841, 3.465], [-9.802, 7.841, 3.465], [0.0, 3.921, 4.852], [-7.841, 7.841, 4.852], [0.0, 0.0, 4.852], [-3.921, 3.921, 4.852], [-3.921, 7.841, 4.852], [-0.067, 5.896, 6.206], [-7.752, 9.798, 6.247], [-0.062, 1.941, 6.22], [-3.926, 5.877, 6.257], [-7.792, 5.891, 6.293], [-9.788, 9.773, 7.478], [-2.073, 1.934, 7.598], [-1.979, 5.895, 7.661], [-5.829, 5.902, 7.724], [-5.804, 9.791, 7.754], [1.771, 3.816, 8.904], [-9.785, 7.938, 8.99], [-1.941, 3.904, 8.986], [-2.028, 7.839, 9.106], [-5.646, 7.842, 9.25], [-0.17, 0.579, 10.007], [-3.895, 3.697, 10.296], [-7.802, 8.364, 10.339], [-0.165, 3.328, 10.536], [-3.599, 8.419, 10.928], [0.685, 5.576, 11.299], [-7.87, 10.487, 11.55], [-5.882, 6.817, 11.827], [-0.776, 1.336, 12.367], [-3.911, 4.958, 12.374], [-8.202, 7.534, 12.564], [1.645, 2.401, 12.592], [-1.652, 6.026, 12.611], [-5.503, 9.197, 12.653], [-3.342, 7.723, 13.43], [0.019, 4.395, 13.557], [-10.5, 7.384, 13.712], [-1.985, 2.639, 14.191], [-5.328, 5.838, 14.166], [-8.479, 9.385, 14.321], [-0.848, 6.981, 14.895], [-8.13, 6.197, 14.929], [-2.802, 5.012, 14.933], [-6.201, 8.206, 14.938], [2.336, 3.85, 15.062], [0.455, 1.786, 15.133], [-3.925, 7.178, 16.317], [-0.629, 3.981, 16.43], [-7.187, 10.514, 16.417], [-5.904, 5.174, 16.491], [-2.637, 2.019, 16.566], [-9.136, 8.466, 16.561], [-3.576, 4.283, 17.808], [-6.847, 7.5, 17.752], [1.616, 3.001, 17.836], [-1.63, 6.238, 17.769], [-4.889, 9.451, 17.738], [-0.331, 1.027, 17.875], [-4.56, 6.546, 19.168], [-7.826, 9.831, 19.137], [0.642, 5.269, 19.282], [-6.517, 4.577, 19.18], [-9.798, 7.859, 19.208], [-1.317, 3.316, 19.267], [-5.557, 8.843, 20.538], [2.954, 4.303, 20.636], [-4.225, 3.643, 20.629], [-7.498, 6.861, 20.533], [0.983, 2.348, 20.622], [-2.258, 5.586, 20.645]]}, "structure_relaxed_in_r2scan": {"lattice_angstrom": [[3.921, 3.921, 0.0], [-11.762, 7.841, 0.0], [-2.378, 2.34, 37.085]], "species": ["Ta", "Ta", "Ta", "Ta", "Ta", "Ta", "Ta", "Ta", "Ta", "Ta", "Ta", "Ta", "Si", "Si", "Ta", "Ta", "Ta", "Ta", "Si", "Si", "Si", "Ge", "Ge", "Ge", "Ta", "Ge", "Ge", "Ge", "Si", "Si", "Si", "Si", "Si", "Ge", "Ge", "Ge", "Ge", "Ge", "Si", "Si", "Si", "Si", "Si", "Ge", "Ge", "Ge", "Ge", "Ge", "Si", "Si", "Si", "Si", "Si", "Ge", "Ge", "Ge", "Ge", "Ge", "Si", "Si", "Si", "Si", "Si", "Ge", "Ge", "Ge", "Ge", "Ge", "Si", "Si", "Si", "Si", "Si", "Ge", "Ge", "Ge", "Ge", "Ge", "Si", "Si", "Si", "Si", "Si", "Ge", "Ge", "Ge", "Ge", "Ge", "Si", "Si", "Si", "Si", "Si", "Ge", "Ge", "Ge", "Ge", "Ge", "Si", "Si", "Si", "Si", "Si", "Ge", "Ge", "Ta", "Ta", "Ge", "Ge", "Ge", "Si", "Si", "Ta", "Ta", "Ta", "Si", "Si", "Si", "Ta", "Ta", "Ta", "Ta", "Ta", "Ta", "Ta", "Ta", "Ta", "Ta", "Ta", "Ta", "Ta", "Ta", "Ta", "Ta", "Ta", "Ta", "Ta", "Ta", "Ta", "Ta", "Ta", "Ta", "Ta", "Ta", "Ta", "Ta", "Ta", "Ta"], "cartesian_positions_angstrom": [[-6.022, 6.887, -15.34], [-0.801, 5.524, -15.243], [-4.072, 8.825, -15.187], [-11.282, 8.187, -15.037], [-2.815, 3.58, -15.095], [-9.294, 10.135, -14.995], [-8.956, 7.182, -13.819], [1.381, 4.55, -13.699], [-3.93, 5.846, -13.83], [-1.908, 7.716, -13.85], [-6.937, 9.081, -13.696], [-0.545, 2.566, -13.546], [-6.666, 6.136, -13.024], [-1.674, 4.87, -12.934], [-8.017, 11.424, -12.36], [-4.584, 8.139, -12.302], [-3.619, 2.936, -12.357], [-9.838, 9.343, -12.057], [-5.857, 10.413, -11.476], [-2.44, 6.699, -11.444], [0.617, 3.672, -11.269], [-7.527, 7.837, -11.287], [-1.532, 1.575, -11.231], [-4.79, 5.186, -11.354], [-1.798, 4.135, -10.389], [-7.858, 5.56, -10.052], [-8.027, 10.089, -10.074], [0.025, 6.137, -9.76], [1.342, 1.928, -9.19], [-2.905, 6.051, -9.038], [-5.375, 5.869, -8.982], [-5.982, 9.838, -8.802], [-1.084, 1.96, -8.837], [1.973, 3.882, -7.724], [-1.958, 7.822, -7.655], [-9.857, 7.961, -7.604], [-5.902, 7.797, -7.589], [-1.929, 3.969, -7.633], [-0.035, -0.027, -6.229], [-3.919, 7.869, -6.231], [-7.88, 7.835, -6.24], [0.038, 3.974, -6.264], [-3.908, 3.87, -6.262], [0.0, 1.96, -4.852], [-7.841, 5.881, -4.852], [-7.841, 9.802, -4.852], [0.0, 5.881, -4.852], [-3.921, 5.881, -4.852], [-5.881, 9.802, -3.465], [-1.96, 5.881, -3.465], [-5.881, 5.881, -3.465], [1.96, 1.96, -3.465], [-1.96, 1.96, -3.465], [-9.802, 7.841, -2.079], [-5.881, 3.921, -2.079], [-5.881, 7.841, -2.079], [1.96, 3.921, -2.079], [-1.96, 3.921, -2.079], [-3.921, 7.841, -0.693], [0.0, 3.921, -0.693], [-3.921, 3.921, -0.693], [-7.841, 7.841, -0.693], [0.0, 0.0, -0.693], [-7.841, 5.881, 0.693], [0.0, 5.881, 0.693], [-3.921, 5.881, 0.693], [-7.841, 9.802, 0.693], [0.0, 1.96, 0.693], [-1.96, 5.881, 2.079], [1.96, 1.96, 2.079], [-1.96, 1.96, 2.079], [-5.881, 5.881, 2.079], [-5.881, 9.802, 2.079], [-5.881, 3.921, 3.465], [1.96, 3.921, 3.465], [-1.96, 3.921, 3.465], [-5.881, 7.841, 3.465], [-9.802, 7.841, 3.465], [0.0, 3.921, 4.852], [-7.841, 7.841, 4.852], [0.0, 0.0, 4.852], [-3.921, 3.921, 4.852], [-3.921, 7.841, 4.852], [-0.059, 5.902, 6.2], [-7.75, 9.804, 6.237], [-0.064, 1.939, 6.224], [-3.922, 5.877, 6.255], [-7.805, 5.885, 6.279], [-9.782, 9.796, 7.462], [-2.077, 1.952, 7.596], [-1.968, 5.896, 7.648], [-5.842, 5.882, 7.697], [-5.809, 9.786, 7.742], [1.747, 3.837, 8.894], [-9.774, 7.955, 8.958], [-1.916, 3.917, 8.995], [-2.025, 7.834, 9.102], [-5.69, 7.818, 9.222], [-0.161, 0.619, 9.927], [-3.88, 3.714, 10.304], [-7.829, 8.396, 10.349], [-0.162, 3.312, 10.564], [-3.493, 8.462, 10.97], [0.741, 5.602, 11.318], [-7.842, 10.552, 11.461], [-5.816, 6.852, 11.79], [-0.728, 1.315, 12.348], [-3.795, 5.093, 12.303], [-8.164, 7.472, 12.55], [1.697, 2.416, 12.639], [-1.588, 6.045, 12.638], [-5.532, 9.189, 12.616], [-3.34, 7.715, 13.464], [0.058, 4.375, 13.561], [-10.512, 7.326, 13.705], [-1.981, 2.615, 14.17], [-5.304, 5.766, 14.134], [-8.495, 9.294, 14.32], [-0.852, 6.921, 14.941], [-8.12, 6.178, 14.918], [-2.812, 4.953, 14.936], [-6.174, 8.162, 14.895], [2.364, 3.826, 15.071], [0.48, 1.758, 15.09], [-3.937, 7.125, 16.294], [-0.631, 3.941, 16.44], [-7.184, 10.473, 16.407], [-5.934, 5.141, 16.478], [-2.62, 1.97, 16.557], [-9.144, 8.445, 16.577], [-3.575, 4.225, 17.835], [-6.827, 7.479, 17.745], [1.625, 2.988, 17.855], [-1.643, 6.197, 17.758], [-4.872, 9.446, 17.715], [-0.308, 1.012, 17.878], [-4.547, 6.518, 19.144], [-7.783, 9.834, 19.089], [0.671, 5.26, 19.275], [-6.504, 4.554, 19.159], [-9.757, 7.863, 19.2], [-1.297, 3.301, 19.276], [-5.509, 8.85, 20.487], [2.995, 4.318, 20.613], [-4.199, 3.62, 20.652], [-7.442, 6.861, 20.472], [1.028, 2.368, 20.585], [-2.23, 5.565, 20.63]]}}, {"contact_face": "(100)", "contact_strains_percent": [6.1, 6.1], "area_angstrom2": 61.5, "formula": "Ge32Si34Ta49", "electron_barrier_eV": 0.41, "hole_barrier_eV": 0.63, "interface_energy_J_per_m2": 0.22, "rough_electron_barriers_at_the_semiconductors_upper_and_lower_faces_from_the_field_in_its_middle_eV": [0.31, 0.5], "k_mesh": [4, 4, 1], "largest_force_eV_per_angstrom": 0.075, "relaxation_settled": true, "thickest_mixed_layer_angstrom": 2.1, "contact_atoms": 49, "contact_atoms_over_3.6_angstrom_from_the_semiconductors": 25, "structure_from_the_learned_potential": {"lattice_angstrom": [[7.841, 0.0, 0.0], [0.0, 7.841, 0.0], [-0.965, -1.57, 36.255]], "species": ["Ta", "Ta", "Ta", "Ta", "Ta", "Ta", "Ta", "Ta", "Ta", "Ta", "Ta", "Ta", "Ta", "Ta", "Ta", "Si", "Si", "Si", "Si", "Ge", "Ge", "Ta", "Ge", "Ta", "Ge", "Si", "Si", "Si", "Si", "Ge", "Ge", "Ge", "Ge", "Si", "Si", "Si", "Si", "Ge", "Ge", "Ge", "Ge", "Si", "Si", "Si", "Si", "Ge", "Ge", "Ge", "Ge", "Si", "Si", "Si", "Si", "Ge", "Ge", "Ge", "Ge", "Si", "Si", "Si", "Si", "Ge", "Ge", "Ge", "Ge", "Si", "Si", "Si", "Si", "Ge", "Ge", "Ge", "Ge", "Ta", "Ge", "Si", "Ta", "Si", "Si", "Si", "Ge", "Ge", "Si", "Ge", "Si", "Ta", "Ta", "Ta", "Ta", "Ta", "Ta", "Ta", "Ta", "Ta", "Ta", "Ta", "Ta", "Ta", "Ta", "Ta", "Ta", "Ta", "Ta", "Ta", "Ta", "Ta", "Ta", "Ta", "Ta", "Ta", "Ta", "Ta", "Ta", "Ta", "Ta"], "cartesian_positions_angstrom": [[4.792, 5.304, -16.294], [3.212, 0.574, -16.288], [6.374, 2.152, -16.277], [0.071, 6.87, -16.274], [1.63, 3.723, -16.289], [4.027, 2.926, -14.85], [2.432, 6.082, -14.787], [5.566, 7.645, -14.765], [7.091, 4.53, -14.738], [0.867, 1.34, -14.731], [1.666, 3.674, -13.224], [3.202, 0.543, -13.153], [0.067, 6.889, -13.019], [6.361, 2.143, -13.026], [4.771, 5.315, -13.024], [4.0, 2.912, -12.348], [2.321, 5.937, -12.193], [5.582, 7.643, -12.154], [7.196, 4.443, -12.116], [0.926, 1.45, -11.864], [4.392, 1.295, -10.514], [2.543, 3.668, -10.458], [7.721, 6.116, -10.409], [5.443, 3.797, -10.367], [3.981, 6.044, -10.308], [1.197, 1.839, -9.186], [6.632, 1.957, -9.027], [1.876, 5.837, -9.028], [5.905, 5.964, -8.851], [1.947, 3.818, -7.667], [1.918, 0.025, -7.702], [5.886, 3.882, -7.58], [5.927, 0.133, -7.576], [3.896, 3.899, -6.255], [3.895, 0.039, -6.293], [0.018, 3.923, -6.249], [0.032, -0.016, -6.209], [3.921, 5.881, -4.852], [3.921, 1.96, -4.852], [0.0, 5.881, -4.852], [0.0, 1.96, -4.852], [5.881, 1.96, -3.465], [5.881, 5.881, -3.465], [1.96, 1.96, -3.465], [1.96, 5.881, -3.465], [5.881, 3.921, -2.079], [5.881, 0.0, -2.079], [1.96, 3.921, -2.079], [1.96, 0.0, -2.079], [0.0, 0.0, -0.693], [0.0, 3.921, -0.693], [3.921, 0.0, -0.693], [3.921, 3.921, -0.693], [0.0, 1.96, 0.693], [0.0, 5.881, 0.693], [3.921, 1.96, 0.693], [3.921, 5.881, 0.693], [1.96, 5.881, 2.079], [1.96, 1.96, 2.079], [5.881, 5.881, 2.079], [5.881, 1.96, 2.079], [1.96, 0.0, 3.465], [1.96, 3.921, 3.465], [5.881, 0.0, 3.465], [5.881, 3.921, 3.465], [3.921, 3.921, 4.852], [3.921, 0.0, 4.852], [7.841, 3.921, 4.852], [7.841, 0.0, 4.852], [3.869, 5.698, 6.317], [3.358, 2.001, 6.155], [7.949, 5.945, 6.195], [8.63, 1.917, 6.168], [4.052, 7.807, 7.744], [5.98, 1.589, 7.61], [1.921, 6.099, 7.736], [7.407, 3.741, 7.729], [6.252, 6.226, 7.937], [1.505, 0.713, 8.229], [4.845, 4.04, 8.186], [7.608, 7.594, 9.551], [1.482, 4.452, 9.469], [3.163, 1.501, 9.662], [4.539, 6.111, 9.72], [6.165, 2.885, 9.799], [0.723, 2.12, 10.529], [6.952, 5.249, 10.568], [2.211, 6.89, 10.526], [5.344, 0.62, 10.69], [3.828, 3.75, 10.659], [7.745, 7.634, 12.239], [1.447, 4.521, 12.226], [3.002, 1.362, 12.27], [4.595, 6.081, 12.327], [6.178, 2.954, 12.335], [2.226, 6.859, 13.778], [0.679, 2.158, 13.776], [5.382, 0.582, 13.797], [6.968, 5.296, 13.789], [3.791, 3.736, 13.812], [6.171, 2.942, 15.35], [3.017, 1.374, 15.346], [7.741, 7.646, 15.343], [4.594, 6.079, 15.351], [1.457, 4.511, 15.347], [6.952, 5.295, 16.881], [3.814, 3.727, 16.877], [0.675, 2.157, 16.889], [5.384, 0.588, 16.872], [2.243, 6.862, 16.884], [7.732, 7.644, 18.412], [4.607, 6.079, 18.417], [1.459, 4.509, 18.42], [6.167, 2.94, 18.417], [3.035, 1.371, 18.405]]}, "structure_relaxed_in_r2scan": {"lattice_angstrom": [[7.841, 0.0, 0.0], [0.0, 7.841, 0.0], [-0.977, -1.605, 36.186]], "species": ["Ta", "Ta", "Ta", "Ta", "Ta", "Ta", "Ta", "Ta", "Ta", "Ta", "Ta", "Ta", "Ta", "Ta", "Ta", "Si", "Si", "Si", "Si", "Ge", "Ge", "Ta", "Ge", "Ta", "Ge", "Si", "Si", "Si", "Si", "Ge", "Ge", "Ge", "Ge", "Si", "Si", "Si", "Si", "Ge", "Ge", "Ge", "Ge", "Si", "Si", "Si", "Si", "Ge", "Ge", "Ge", "Ge", "Si", "Si", "Si", "Si", "Ge", "Ge", "Ge", "Ge", "Si", "Si", "Si", "Si", "Ge", "Ge", "Ge", "Ge", "Si", "Si", "Si", "Si", "Ge", "Ge", "Ge", "Ge", "Ta", "Ge", "Si", "Ta", "Si", "Si", "Si", "Ge", "Ge", "Si", "Ge", "Si", "Ta", "Ta", "Ta", "Ta", "Ta", "Ta", "Ta", "Ta", "Ta", "Ta", "Ta", "Ta", "Ta", "Ta", "Ta", "Ta", "Ta", "Ta", "Ta", "Ta", "Ta", "Ta", "Ta", "Ta", "Ta", "Ta", "Ta", "Ta", "Ta", "Ta"], "cartesian_positions_angstrom": [[4.8, 5.321, -16.315], [3.213, 0.588, -16.302], [6.385, 2.167, -16.304], [0.071, 6.897, -16.268], [1.634, 3.747, -16.311], [4.041, 2.949, -14.884], [2.437, 6.096, -14.806], [5.578, 7.675, -14.778], [7.111, 4.558, -14.743], [0.877, 1.372, -14.772], [1.66, 3.72, -13.268], [3.198, 0.552, -13.22], [0.067, 6.941, -12.994], [6.359, 2.165, -13.085], [4.766, 5.311, -13.038], [3.982, 2.917, -12.389], [2.325, 5.955, -12.205], [5.561, 7.656, -12.128], [7.151, 4.447, -12.138], [0.916, 1.49, -11.938], [4.306, 1.293, -10.568], [2.548, 3.688, -10.487], [7.774, 6.053, -10.409], [5.416, 3.793, -10.383], [3.982, 6.035, -10.313], [1.173, 1.829, -9.206], [6.611, 1.932, -9.067], [1.889, 5.797, -8.971], [5.93, 5.951, -8.855], [1.95, 3.779, -7.651], [1.919, 0.024, -7.72], [5.867, 3.855, -7.595], [5.937, 0.127, -7.585], [3.895, 3.9, -6.239], [3.901, 0.038, -6.295], [0.005, 3.912, -6.25], [0.038, -0.012, -6.21], [3.921, 5.881, -4.852], [3.921, 1.96, -4.852], [0.0, 5.881, -4.852], [0.0, 1.96, -4.852], [5.881, 1.96, -3.465], [5.881, 5.881, -3.465], [1.96, 1.96, -3.465], [1.96, 5.881, -3.465], [5.881, 3.921, -2.079], [5.881, 0.0, -2.079], [1.96, 3.921, -2.079], [1.96, 0.0, -2.079], [0.0, 0.0, -0.693], [0.0, 3.921, -0.693], [3.921, 0.0, -0.693], [3.921, 3.921, -0.693], [0.0, 1.96, 0.693], [0.0, 5.881, 0.693], [3.921, 1.96, 0.693], [3.921, 5.881, 0.693], [1.96, 5.881, 2.079], [1.96, 1.96, 2.079], [5.881, 5.881, 2.079], [5.881, 1.96, 2.079], [1.96, 0.0, 3.465], [1.96, 3.921, 3.465], [5.881, 0.0, 3.465], [5.881, 3.921, 3.465], [3.921, 3.921, 4.852], [3.921, 0.0, 4.852], [7.841, 3.921, 4.852], [7.841, 0.0, 4.852], [3.829, 5.743, 6.287], [3.356, 2.01, 6.169], [7.951, 5.94, 6.207], [8.6, 1.891, 6.222], [4.086, 7.834, 7.741], [6.009, 1.596, 7.519], [1.934, 6.108, 7.766], [7.379, 3.785, 7.735], [6.263, 6.262, 8.003], [1.528, 0.672, 8.24], [4.877, 4.077, 8.211], [7.635, 7.577, 9.613], [1.456, 4.421, 9.483], [3.147, 1.447, 9.71], [4.539, 6.107, 9.745], [6.179, 2.87, 9.8], [0.722, 2.101, 10.571], [6.942, 5.23, 10.632], [2.214, 6.851, 10.574], [5.36, 0.595, 10.744], [3.83, 3.736, 10.664], [7.763, 7.61, 12.3], [1.466, 4.497, 12.237], [3.007, 1.33, 12.315], [4.599, 6.054, 12.359], [6.193, 2.938, 12.35], [2.236, 6.832, 13.798], [0.694, 2.144, 13.807], [5.39, 0.566, 13.824], [6.986, 5.271, 13.81], [3.798, 3.716, 13.845], [6.181, 2.928, 15.35], [3.02, 1.353, 15.358], [7.744, 7.636, 15.351], [4.593, 6.063, 15.344], [1.461, 4.492, 15.341], [6.962, 5.282, 16.836], [3.812, 3.723, 16.824], [0.677, 2.148, 16.881], [5.392, 0.578, 16.822], [2.241, 6.843, 16.874], [7.733, 7.628, 18.342], [4.606, 6.071, 18.35], [1.455, 4.494, 18.368], [6.17, 2.941, 18.357], [3.044, 1.358, 18.332]]}}, {"contact_face": "(211)", "contact_strains_percent": [1.7, -3.1], "area_angstrom2": 92.2, "formula": "Ge48Si53Ta64", "electron_barrier_eV": 0.62, "hole_barrier_eV": 0.42, "interface_energy_J_per_m2": 0.6, "rough_electron_barriers_at_the_semiconductors_upper_and_lower_faces_from_the_field_in_its_middle_eV": [0.73, 0.5], "k_mesh": [6, 2, 1], "largest_force_eV_per_angstrom": 0.105, "relaxation_settled": true, "thickest_mixed_layer_angstrom": 1.8, "contact_atoms": 64, "contact_atoms_over_3.6_angstrom_from_the_semiconductors": 31, "structure_from_the_learned_potential": {"lattice_angstrom": [[3.921, 3.921, 0.0], [-11.762, 11.762, 0.0], [-6.068, 3.994, 35.203]], "species": ["Ta", "Ta", "Ta", "Ta", "Ta", "Ta", "Ta", "Ta", "Ta", "Ta", "Ta", "Ta", "Ta", "Ta", "Si", "Si", "Si", "Si", "Ta", "Ta", "Ta", "Ge", "Ge", "Ge", "Ge", "Si", "Ge", "Si", "Si", "Si", "Si", "Si", "Si", "Ge", "Ge", "Ge", "Ge", "Ge", "Ge", "Si", "Si", "Si", "Si", "Si", "Si", "Ge", "Ge", "Ge", "Ge", "Ge", "Ge", "Si", "Si", "Si", "Si", "Si", "Si", "Ge", "Ge", "Ge", "Ge", "Ge", "Ge", "Si", "Si", "Si", "Si", "Si", "Si", "Ge", "Ge", "Ge", "Ge", "Ge", "Ge", "Si", "Si", "Si", "Si", "Si", "Si", "Ge", "Ge", "Ge", "Ge", "Ge", "Ge", "Si", "Si", "Si", "Si", "Si", "Si", "Ge", "Ge", "Ge", "Ge", "Ge", "Ge", "Si", "Si", "Si", "Si", "Si", "Si", "Ge", "Ge", "Ge", "Ge", "Ge", "Ge", "Ge", "Ta", "Si", "Si", "Si", "Ta", "Ta", "Ta", "Ta", "Si", "Si", "Si", "Ta", "Ta", "Ta", "Ta", "Ta", "Ta", "Ta", "Ta", "Ta", "Ta", "Ta", "Ta", "Ta", "Ta", "Ta", "Ta", "Ta", "Ta", "Ta", "Ta", "Ta", "Ta", "Ta", "Ta", "Ta", "Ta", "Ta", "Ta", "Ta", "Ta", "Ta", "Ta", "Ta", "Ta", "Ta", "Ta", "Ta", "Ta", "Ta", "Ta", "Ta", "Ta"], "cartesian_positions_angstrom": [[-4.036, 9.416, -14.547], [-1.217, 8.888, -14.512], [-8.485, 14.998, -14.458], [-9.601, 10.563, -14.393], [-6.77, 9.962, -14.356], [-2.279, 4.364, -14.321], [0.534, 3.775, -14.267], [0.153, 6.196, -13.022], [-0.902, 1.739, -13.006], [-2.6, 6.838, -13.013], [-6.991, 12.457, -12.917], [-5.34, 7.346, -12.946], [-9.768, 12.977, -12.895], [-4.219, 11.806, -12.88], [-4.084, 4.686, -12.26], [-8.432, 10.468, -12.185], [-3.189, 9.269, -12.218], [-7.538, 15.098, -12.14], [-5.891, 9.824, -11.75], [1.548, 3.691, -11.595], [-1.549, 4.216, -11.561], [-7.966, 13.426, -10.505], [-0.18, 1.954, -10.503], [-3.77, 6.318, -10.506], [0.261, 5.949, -10.44], [-7.984, 9.127, -10.244], [-3.831, 10.583, -10.213], [1.84, 1.989, -9.149], [-1.815, 5.824, -9.14], [-5.962, 9.788, -9.061], [-5.724, 5.998, -9.078], [-6.003, 13.632, -9.052], [-1.913, 1.952, -8.883], [-1.91, 7.858, -7.753], [-9.847, 11.745, -7.724], [-5.966, 11.732, -7.599], [1.947, 3.862, -7.587], [-5.805, 7.87, -7.59], [-1.944, 3.966, -7.576], [-7.848, 7.835, -6.268], [-7.914, 11.76, -6.246], [-0.012, 7.852, -6.254], [-3.843, 7.855, -6.255], [0.005, -0.012, -6.25], [0.002, 3.921, -6.207], [-7.841, 9.802, -4.852], [-7.841, 13.722, -4.852], [-3.921, 5.881, -4.852], [-3.921, 9.802, -4.852], [0.0, 1.96, -4.852], [0.0, 5.881, -4.852], [-5.881, 5.881, -3.465], [-5.881, 9.802, -3.465], [1.96, 5.881, -3.465], [-1.96, 5.881, -3.465], [-9.802, 9.802, -3.465], [1.96, 1.96, -3.465], [-5.881, 7.841, -2.079], [-5.881, 11.762, -2.079], [-1.96, 3.921, -2.079], [-1.96, 7.841, -2.079], [-9.802, 11.762, -2.079], [1.96, 3.921, -2.079], [0.0, 7.841, -0.693], [-3.921, 7.841, -0.693], [0.0, 0.0, -0.693], [0.0, 3.921, -0.693], [-3.921, 11.762, -0.693], [-7.841, 11.762, -0.693], [-3.921, 5.881, 0.693], [-3.921, 9.802, 0.693], [0.0, 1.96, 0.693], [0.0, 5.881, 0.693], [-7.841, 9.802, 0.693], [-7.841, 13.722, 0.693], [1.96, 5.881, 2.079], [-1.96, 5.881, 2.079], [-9.802, 9.802, 2.079], [1.96, 1.96, 2.079], [-5.881, 5.881, 2.079], [-5.881, 9.802, 2.079], [-1.96, 3.921, 3.465], [-1.96, 7.841, 3.465], [-9.802, 11.762, 3.465], [1.96, 3.921, 3.465], [-5.881, 7.841, 3.465], [-5.881, 11.762, 3.465], [0.0, 0.0, 4.852], [0.0, 3.921, 4.852], [-3.921, 11.762, 4.852], [-7.841, 11.762, 4.852], [0.0, 7.841, 4.852], [-3.921, 7.841, 4.852], [0.011, 1.967, 6.145], [0.038, 5.891, 6.221], [-7.862, 9.799, 6.313], [-7.822, 13.696, 6.294], [-3.935, 5.896, 6.288], [-3.921, 9.787, 6.249], [-5.866, 9.711, 7.631], [-1.882, 2.031, 7.552], [-1.91, 5.766, 7.604], [1.894, 2.074, 7.574], [-5.907, 13.741, 7.816], [-5.908, 5.905, 7.739], [-10.352, 11.923, 8.932], [-1.77, 7.74, 8.892], [1.884, 4.044, 8.93], [-1.582, 3.889, 9.094], [-6.818, 7.237, 9.694], [-6.121, 12.29, 9.832], [-3.924, 7.545, 10.129], [-5.568, 9.735, 10.094], [0.311, 6.982, 10.241], [-8.506, 12.984, 10.348], [0.295, 1.965, 10.424], [-4.938, 5.168, 11.212], [0.26, 4.362, 11.141], [3.176, 3.665, 11.185], [-9.724, 10.803, 11.255], [-3.564, 9.603, 11.635], [-2.379, 4.673, 11.808], [-7.264, 10.223, 11.838], [-5.608, 7.723, 12.416], [-4.593, 11.983, 12.407], [-2.788, 7.161, 12.667], [-1.172, 2.209, 12.58], [-10.076, 13.333, 12.609], [-7.317, 12.71, 12.638], [-0.039, 6.619, 12.76], [1.329, 4.033, 13.902], [-7.64, 15.2, 13.898], [-4.227, 5.134, 13.997], [-8.784, 10.626, 13.946], [-3.066, 9.595, 14.085], [-5.907, 10.068, 14.008], [-1.442, 4.524, 14.169], [-4.621, 7.548, 15.326], [-1.808, 7.005, 15.394], [-7.439, 8.085, 15.303], [-9.107, 13.139, 15.286], [-6.318, 12.526, 15.303], [-0.13, 1.959, 15.307], [0.994, 6.409, 15.438], [-2.19, 9.451, 16.762], [-3.316, 4.962, 16.766], [-4.994, 9.976, 16.733], [-10.6, 11.096, 16.644], [-7.807, 10.512, 16.677], [2.296, 3.837, 16.681], [-0.506, 4.38, 16.8], [-3.702, 7.404, 18.079], [-0.892, 6.839, 18.12], [-6.5, 7.949, 18.116], [-8.19, 12.994, 18.01], [-5.373, 12.423, 18.081], [0.778, 1.797, 18.028], [-2.007, 2.342, 18.146], [-1.247, 9.304, 19.5], [-2.366, 4.79, 19.516], [-4.082, 9.836, 19.488], [-9.663, 10.951, 19.419], [-6.881, 10.395, 19.448], [3.232, 3.687, 19.444], [0.432, 4.248, 19.513]]}, "structure_relaxed_in_r2scan": {"lattice_angstrom": [[3.921, 3.921, 0.0], [-11.762, 11.762, 0.0], [-6.015, 3.977, 35.171]], "species": ["Ta", "Ta", "Ta", "Ta", "Ta", "Ta", "Ta", "Ta", "Ta", "Ta", "Ta", "Ta", "Ta", "Ta", "Si", "Si", "Si", "Si", "Ta", "Ta", "Ta", "Ge", "Ge", "Ge", "Ge", "Si", "Ge", "Si", "Si", "Si", "Si", "Si", "Si", "Ge", "Ge", "Ge", "Ge", "Ge", "Ge", "Si", "Si", "Si", "Si", "Si", "Si", "Ge", "Ge", "Ge", "Ge", "Ge", "Ge", "Si", "Si", "Si", "Si", "Si", "Si", "Ge", "Ge", "Ge", "Ge", "Ge", "Ge", "Si", "Si", "Si", "Si", "Si", "Si", "Ge", "Ge", "Ge", "Ge", "Ge", "Ge", "Si", "Si", "Si", "Si", "Si", "Si", "Ge", "Ge", "Ge", "Ge", "Ge", "Ge", "Si", "Si", "Si", "Si", "Si", "Si", "Ge", "Ge", "Ge", "Ge", "Ge", "Ge", "Si", "Si", "Si", "Si", "Si", "Si", "Ge", "Ge", "Ge", "Ge", "Ge", "Ge", "Ge", "Ta", "Si", "Si", "Si", "Ta", "Ta", "Ta", "Ta", "Si", "Si", "Si", "Ta", "Ta", "Ta", "Ta", "Ta", "Ta", "Ta", "Ta", "Ta", "Ta", "Ta", "Ta", "Ta", "Ta", "Ta", "Ta", "Ta", "Ta", "Ta", "Ta", "Ta", "Ta", "Ta", "Ta", "Ta", "Ta", "Ta", "Ta", "Ta", "Ta", "Ta", "Ta", "Ta", "Ta", "Ta", "Ta", "Ta", "Ta", "Ta", "Ta", "Ta", "Ta"], "cartesian_positions_angstrom": [[-4.068, 9.443, -14.584], [-1.26, 8.919, -14.501], [-8.497, 15.025, -14.438], [-9.632, 10.582, -14.403], [-6.804, 9.999, -14.382], [-2.322, 4.397, -14.326], [0.507, 3.815, -14.26], [0.122, 6.196, -12.989], [-0.908, 1.751, -12.987], [-2.633, 6.834, -12.991], [-6.999, 12.45, -12.908], [-5.392, 7.373, -12.985], [-9.781, 13.0, -12.899], [-4.254, 11.804, -12.965], [-4.146, 4.655, -12.212], [-8.452, 10.432, -12.199], [-3.264, 9.267, -12.24], [-7.54, 15.126, -12.096], [-5.931, 9.814, -11.747], [1.53, 3.647, -11.605], [-1.584, 4.222, -11.573], [-7.916, 13.413, -10.492], [-0.254, 1.986, -10.462], [-3.707, 6.266, -10.508], [0.271, 5.847, -10.422], [-8.016, 9.117, -10.267], [-3.795, 10.583, -10.246], [1.859, 2.02, -9.164], [-1.796, 5.776, -9.08], [-5.957, 9.793, -9.042], [-5.688, 5.993, -9.08], [-5.99, 13.637, -9.004], [-1.951, 1.964, -8.811], [-1.902, 7.848, -7.753], [-9.834, 11.773, -7.726], [-5.953, 11.729, -7.583], [1.96, 3.853, -7.573], [-5.798, 7.863, -7.598], [-1.955, 3.959, -7.522], [-7.833, 7.831, -6.26], [-7.908, 11.76, -6.238], [-0.02, 7.854, -6.231], [-3.84, 7.856, -6.255], [0.016, -0.011, -6.243], [0.014, 3.915, -6.198], [-7.841, 9.802, -4.852], [-7.841, 13.722, -4.852], [-3.921, 5.881, -4.852], [-3.921, 9.802, -4.852], [0.0, 1.96, -4.852], [0.0, 5.881, -4.852], [-5.881, 5.881, -3.465], [-5.881, 9.802, -3.465], [1.96, 5.881, -3.465], [-1.96, 5.881, -3.465], [-9.802, 9.802, -3.465], [1.96, 1.96, -3.465], [-5.881, 7.841, -2.079], [-5.881, 11.762, -2.079], [-1.96, 3.921, -2.079], [-1.96, 7.841, -2.079], [-9.802, 11.762, -2.079], [1.96, 3.921, -2.079], [0.0, 7.841, -0.693], [-3.921, 7.841, -0.693], [0.0, 0.0, -0.693], [0.0, 3.921, -0.693], [-3.921, 11.762, -0.693], [-7.841, 11.762, -0.693], [-3.921, 5.881, 0.693], [-3.921, 9.802, 0.693], [0.0, 1.96, 0.693], [0.0, 5.881, 0.693], [-7.841, 9.802, 0.693], [-7.841, 13.722, 0.693], [1.96, 5.881, 2.079], [-1.96, 5.881, 2.079], [-9.802, 9.802, 2.079], [1.96, 1.96, 2.079], [-5.881, 5.881, 2.079], [-5.881, 9.802, 2.079], [-1.96, 3.921, 3.465], [-1.96, 7.841, 3.465], [-9.802, 11.762, 3.465], [1.96, 3.921, 3.465], [-5.881, 7.841, 3.465], [-5.881, 11.762, 3.465], [0.0, 0.0, 4.852], [0.0, 3.921, 4.852], [-3.921, 11.762, 4.852], [-7.841, 11.762, 4.852], [0.0, 7.841, 4.852], [-3.921, 7.841, 4.852], [-0.005, 1.962, 6.138], [0.03, 5.895, 6.225], [-7.884, 9.804, 6.304], [-7.855, 13.698, 6.279], [-3.934, 5.894, 6.29], [-3.942, 9.794, 6.242], [-5.898, 9.767, 7.643], [-1.889, 2.032, 7.551], [-1.917, 5.772, 7.616], [1.875, 2.066, 7.559], [-5.944, 13.757, 7.786], [-5.927, 5.85, 7.716], [-10.351, 11.923, 8.96], [-1.778, 7.733, 8.926], [1.919, 4.023, 8.901], [-1.577, 3.892, 9.079], [-6.689, 7.236, 9.67], [-6.082, 12.307, 9.794], [-3.976, 7.504, 10.092], [-5.558, 9.753, 10.092], [0.305, 6.981, 10.223], [-8.483, 12.984, 10.304], [0.272, 1.992, 10.385], [-4.9, 5.186, 11.218], [0.286, 4.361, 11.146], [3.212, 3.659, 11.155], [-9.644, 10.797, 11.285], [-3.528, 9.573, 11.595], [-2.37, 4.661, 11.8], [-7.2, 10.141, 11.871], [-5.581, 7.726, 12.447], [-4.602, 11.93, 12.342], [-2.785, 7.147, 12.653], [-1.179, 2.168, 12.56], [-10.065, 13.325, 12.576], [-7.271, 12.678, 12.592], [-0.055, 6.608, 12.745], [1.35, 3.995, 13.89], [-7.6, 15.179, 13.867], [-4.208, 5.122, 14.012], [-8.75, 10.622, 13.942], [-3.076, 9.584, 14.065], [-5.885, 10.082, 14.066], [-1.432, 4.51, 14.178], [-4.619, 7.54, 15.331], [-1.804, 7.011, 15.412], [-7.437, 8.056, 15.283], [-9.09, 13.132, 15.253], [-6.305, 12.537, 15.288], [-0.123, 1.933, 15.264], [0.991, 6.382, 15.409], [-2.173, 9.477, 16.772], [-3.287, 4.966, 16.747], [-4.96, 9.992, 16.739], [-10.572, 11.091, 16.622], [-7.773, 10.519, 16.648], [2.314, 3.84, 16.655], [-0.478, 4.401, 16.762], [-3.662, 7.414, 18.06], [-0.866, 6.875, 18.099], [-6.485, 7.972, 18.106], [-8.179, 13.001, 17.985], [-5.381, 12.44, 18.072], [0.814, 1.802, 17.956], [-1.97, 2.382, 18.084], [-1.217, 9.358, 19.454], [-2.327, 4.83, 19.474], [-4.053, 9.861, 19.445], [-9.639, 10.97, 19.387], [-6.851, 10.415, 19.44], [3.251, 3.717, 19.399], [0.453, 4.262, 19.422]]}}], "notes_on_the_results": {"notes": ["in all of its cells the two crystals have mixed, so the interface isn't abrupt: the barrier there is that of the mixed layer found, and not of the contact's own crystal and face, and the interface energy includes the heat of that reaction, as far as this thin cell and short search let it go"]}, "run_times": ["structure search with the learned potential PET-MAD, 7 runs (93 to 165 atoms): 351 to 731 s each on 16 vCPUs (AMD EPYC, Intel Xeon).", "r²SCAN relaxation in our DFT code, 4 runs (93 to 165 atoms): 107 to 692 s each on 16 vCPUs (AMD EPYC, Intel Xeon).", "r²SCAN single point in our DFT code (93 atoms): 359 s on 16 vCPUs (AMD EPYC).", "r²SCAN single point in our DFT code, 3 runs (115 to 165 atoms): 121 to 471 s each on 16 vCPUs (AMD EPYC, Intel Xeon)."]}